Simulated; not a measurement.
{"formula": "SrLa2SnC", "space_group": "P4/mmm", "property": "plasma frequency and Fermi velocity", "method": {"name": "r²SCAN", "program": "The DFT code and BoltzTraP2 26.3.1", "known_error": "In our tests on 28 metals, its plasma frequencies missed the measured ones by 13% in the median and were mostly too high, most of all in the magnets Fe and FeSn, at 1.7 and 2.6 times the measured."}, "notes": ["BoltzTraP2 interpolated the bands from 2275 irreducible k-points. The sums over the Fermi surface are at 300 K, without spin–orbit coupling. The plasma frequency is Drude's, unscreened. All electrons are taken to have one mean free path λ, which isn't calculated. Correlations that make electrons heavier are left out."], "structure": {"cell": {"a": 5.209, "c": 5.345}, "sites": [["Sr", "1a", 0, 0, 0], ["La", "2e", 0, 0.5, 0.5], ["Sn", "1c", 0.5, 0.5, 0], ["C", "1b", 0, 0, 0.5]], "relaxed_in": "r²SCAN", "starting_structure": "a calculated one from the Alexandria database"}, "values": {"plasma_frequency_eV": 1.51, "rms_fermi_velocity_1e5_m_per_s": 3.79, "resistivity_times_mean_free_path_1e-16_ohm_m2": 84.8, "lowest_plasma_frequency_eV": 1.38, "highest_plasma_frequency_eV": 1.58, "resistivity_times_mean_free_path_along_best_axis_1e-16_ohm_m2": 78.4, "resistivity_times_mean_free_path_along_worst_axis_1e-16_ohm_m2": 102}, "ground_state": {"method": "r²SCAN", "program": "dft", "energy_above_hull_meV_per_atom": 80, "magnetic_order": "none"}, "notes_on_the_results": {"notes": ["The plasma frequency is 1.58 eV in the ab plane and 1.38 along c, with a root mean square of 1.51. On their own k-mesh, these sums have 0.18 states per eV and atom at the Fermi level.", "The resistivity times λ is 78.4 × 10⁻¹⁶ Ω m² in the ab plane and 102 along c, with a harmonic mean of 84.8."]}, "run_times": {"this_property": ["r²SCAN single point with band energies, 2 runs (5 atoms, 320 k-points): 8 s (bands at 60 k-points) and 30 s (bands at 144 k-points) on 4 vCPUs.", "r²SCAN single point with band energies, 7 runs (5 atoms, 320 k-points): from 7 s (bands at 320 k-points) to 18 s (bands at 2,275 k-points) on 16 vCPUs (AMD EPYC), summing to 68 s.", "BoltzTraP2, band interpolation and Boltzmann transport, 5 runs (5 atoms, 10 bands): from 3 s (60 irreducible k-points) to 44 s (2,275 irreducible k-points) on 4 vCPUs (AMD EPYC), summing to 64 s.", "Together these used 25 vCPU-minutes."]}}